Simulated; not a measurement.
{"formula": "Ba3Bi2WO9", "space_group": "P-3c1", "property": "elastic stiffness", "method": {"name": "r²SCAN, from the stresses under small strains with the atoms relaxed, at 0 K", "program": "dft", "known_error": "In our tests of r²SCAN on semiconductors and insulators without moments, the bulk modulus was typically 6% from the measured one (167 crystals), and the shear modulus 4%, mostly too high (57)."}, "notes": ["The values leave out spin–orbit coupling.", "The remaining notes are on the crystal's structure and ground state.", "With spin–orbit coupling a gap in r²SCAN is usually too narrow, so it needn't be nearer the real one than the gap without."], "caution": "Some of these results are doubtful; see the notes after them.", "structure": {"cell": {"a": 6.215, "c": 14.686}, "sites": [["Ba", "2a", 0, 0, 0.25], ["Ba", "4d", "1/3", "2/3", 0.0828], ["Bi", "4d", "1/3", "2/3", 0.3339], ["W", "2b", 0, 0, 0], ["O", "6f", 0.4427, 0, 0.25], ["O", "12g", 0.0646, 0.28, 0.9244]], "relaxed_in": "r²SCAN", "starting_structure": "a calculated one from the Open Quantum Materials Database"}, "values": {"bulk_modulus_GPa": null, "shear_modulus_GPa": null, "young_modulus_GPa": null, "poisson_ratio": null, "elastically_stable": null, "elastic_constants_GPa": null, "density_g_per_cm3": 7.83}, "ground_state": {"method": "r²SCAN", "program": "dft", "energy_above_hull_meV_per_atom": 33, "magnetic_order": "none"}, "notes_on_the_results": {"notes": ["A strain of about 1% moves atoms by up to 0.27 Å, too far for the stresses to be taken as linear in it, so there are no reliable elastic constants. The crystal is very soft along that motion, or unstable. Atoms of the site O2, counting that element's sites in the structure's order, move furthest, one of them roughly along [11−1], under the strain ε₁ = +0.2%, ε₂ = +0.8%, ε₆ = +0.9% (x along a and y in the plane of a and b).", "A linear fit to the stresses all the same gives, in GPa, C₁₁ = 161, C₁₂ = 127, C₁₃ = 70.0, C₃₃ = 133, C₄₄ = 6.0, C₁₄ = −4.1 (atoms relaxed under strains of about 1%, x along a and y in the plane of a and b). Hill's mean of those gives a bulk modulus of 107 GPa and a shear modulus of 13.6 GPa. These numbers may be far off, and don't count as results.", "The remaining notes are on the crystal's structure and ground state.", "Without spin–orbit coupling, a wide gap in r²SCAN of an oxide of Bi is typically within about 10% of the measured edge of absorption."]}, "run_times": {"this_property": ["r²SCAN relaxation in a fixed cell for the elastic constants, 4 runs (30 atoms, 50 k-points): from 43 s to 66 s (both of those: 8 steps) on 16 vCPUs (AMD EPYC), summing to 3.7 min."]}}